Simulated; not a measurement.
{"formula": "ScZrPd2Sn2", "space_group": "R3m", "property": "electric field gradients and quadrupole couplings", "method": {"name": "r²SCAN", "program": "our DFT code", "known_error": "In our tests on 74 crystals, 83 quadrupole couplings of various elements lay typically 10% from the measured ones, and within 25% four times in five, though small ones can be far off."}, "notes": ["The gradients are for atoms at rest. Vzz is the tensor's principal value of largest size. A coupling is the size of eQVzz/h, for the isotope's tabulated quadrupole moment Q (Stone, IAEA, INDC(NDS)-0833, 2021). A site's number counts its element's sites in the structure's order.", "Spin–orbit coupling is left out, which can move the gradients at and beside Sn. In our tests it moved some heavy elements' by next to nothing, and Bi's in Bi₂Se₃ by over half."], "caution": "Some of these results are doubtful; see the notes after them.", "structure": {"cell": {"a": 4.499, "c": 22.098}, "sites": [["Sc", "3a", 0, 0, 0], ["Zr", "3a", 0, 0, 0.4977], ["Pd", "3a", 0, 0, 0.1249], ["Pd", "3a", 0, 0, 0.6227], ["Sn", "3a", 0, 0, 0.2492], ["Sn", "3a", 0, 0, 0.7485]], "relaxed_in": "r²SCAN", "starting_structure": "a guess, made by putting other elements into another crystal's structure, and relaxing or resizing it with learned potentials"}, "values": {"sites": {"Sc": {"Vzz_1e21_V_per_m2": -0.32, "asymmetry": 0.0, "Vzz_axis": "along c (towards a neighbouring Pd)", "isotope": "45Sc", "quadrupole_coupling_size_MHz": 1.71, "highest_NQR_line_MHz": 0.367}, "Zr": {"Vzz_1e21_V_per_m2": 0.63, "asymmetry": 0.0, "isotope": "91Zr", "quadrupole_coupling_size_MHz": 2.69, "highest_NQR_line_MHz": 0.806}, "Pd1": {"Vzz_1e21_V_per_m2": 1.02, "asymmetry": 0.0, "isotope": "105Pd", "quadrupole_coupling_size_MHz": 16.3, "highest_NQR_line_MHz": 4.89}, "Pd2": {"Vzz_1e21_V_per_m2": -1.64, "asymmetry": 0.0, "isotope": "105Pd", "quadrupole_coupling_size_MHz": 26.2, "highest_NQR_line_MHz": 7.87}, "Sn1": {"Vzz_1e21_V_per_m2": -0.44, "asymmetry": 0.0}, "Sn2": {"Vzz_1e21_V_per_m2": -0.3, "asymmetry": 0.0}}}, "ground_state": {"method": "r²SCAN", "program": "our DFT code", "energy_above_hull_meV_per_atom": 12, "magnetic_order": "none"}, "notes_on_the_results": {"notes": ["The gradient at Pd1 and Pd2 is what is left of large parts that cancel. In our repeats of gradients over 0.3 × 10²¹ V/m² that passed our other checks, our DFT code's and VASP's sizes differed by over a quarter at 3 of 36 sites of Pd and 12 of 55 of Pt.", "At Zr, Pd1, Pd2, Sn1 and Sn2, a coarser mesh of k-points may change the gradient by up to a quarter, or by 0.04 × 10²¹ V/m² where it is small."]}, "run_times": {"this_property": ["Our DFT code, r²SCAN single point with electric field gradients (6 atoms, 2,916 k-points): 17 s on 16 vCPUs (AMD EPYC).", "Our DFT code, r²SCAN single point with electric field gradients (6 atoms, 1,372 k-points): 30 s on 4 vCPUs (AMD EPYC).", "Together these used 6.5 vCPU-minutes."]}}